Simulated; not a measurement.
{"formula": "Ca(O2)Br", "space_group": "C2/m", "property": "effective masses", "method": {"name": "r²SCAN without spin–orbit coupling or phonons, as the bare bands' conductivity masses, averaged over each edge's carriers at 300 K", "program": "The DFT code and BoltzTraP2 26.3.1"}, "notes": ["A carrier's mass is the harmonic mean over directions.", "The distance to the next band is the least at one k-point, among the states within 0.1 eV of the edge.", "Values are capped at 50 mₑ. A heavier mass is only rough, and the interpolation's noise can make it far too light.", "Coordinates of k are in the reciprocal axes of the conventional cell."], "caution": "Some of these results are doubtful; see the notes after them.", "structure": {"cell": {"a": 12.698, "b": 5.795, "c": 4.293, "beta": 91.96}, "sites": [["Ca", "4i", 0.135, 0, 0.2569], ["Br", "4i", 0.3065, 0, 0.768], ["O", "8j", 0.0447, 0.1158, 0.7194]], "relaxed_in": "r²SCAN", "starting_structure": "a calculated one from the Open Quantum Materials Database"}, "values": {"electron_mass_mₑ": 3.5, "electron_masses_by_direction_mₑ": {"normal to the ab plane": 1.3, "along a": 17, "along b": 21}, "electron_density_of_states_mass_mₑ": 4.6, "effective_density_of_conduction_states_at_300_K_per_cm3": 2.5e+20, "conduction_bottom_at": "zone-boundary point k = (0, 0, 0.5)", "distance_to_the_next_conduction_band_eV": 4.53, "hole_mass_mₑ": 2.3, "hole_masses_by_direction_mₑ": {"along c": 0.79, "along b": 37, "normal to the bc plane": "over 50"}, "hole_density_of_states_mass_mₑ": 8.5, "effective_density_of_valence_states_at_300_K_per_cm3": 6.3e+20, "valence_top_at": "zone-boundary point k = (0.5, 0.5, −0.5)", "distance_to_the_next_valence_band_eV": 1.16}, "ground_state": {"method": "r²SCAN", "program": "dft", "energy_above_hull_meV_per_atom": 80, "magnetic_order": "none"}, "notes_on_the_results": {"notes": ["Holes, whose edge lies at the zone-boundary point k = (0.5, 0.5, −0.5): 0.79 mₑ along c, 36.8 along b and 200 normal to the bc plane, with a harmonic mean of 2.32. Their density-of-states mass, with all bands and valleys, is 8.54 mₑ. At the edge's own wavevector, the next band lies 1.32 eV lower. Among the states within 0.1 eV of the edge, that vertical distance falls to about 1.16 eV.", "HSE06 puts the valence top at zone-boundary point k = (1, 0, −0.5), so the holes' masses may differ from these.", "The gap of these bands, 0.66 eV, is well under HSE06's with spin–orbit coupling, 1.91, so their edges may be other states than the real ones, or have other shapes.", "The remaining notes are on the crystal's structure and ground state.", "At its size, the gap in r²SCAN is typically 20 to 40% too narrow, by our tests, and can be under half the real one."], "on_the_method": {"known_error": "We have no test on bands as narrow as its electrons', whose masses depend strongly on the functional, and whose real carriers often hop as small polarons."}}, "run_times": {"this_property": ["r²SCAN single point with band energies (8 atoms, 144 k-points, bands at 95 k-points): 17 s on 4 vCPUs (Intel Xeon).", "r²SCAN single point with band energies, 4 runs (8 atoms, 144 k-points): from 12 s (bands at 320 k-points) to 16 s (bands at 270 k-points) on 16 vCPUs (Intel Xeon), summing to 55 s.", "BoltzTraP2, band interpolation and Boltzmann transport (8 atoms, 2 bands, 616 irreducible k-points): 6 s on 4 vCPUs (AMD EPYC).", "Together these used 16 vCPU-minutes."]}}